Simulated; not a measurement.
{"material": "amorphous C₄₀Si₃₁H₂₉ at 1.736 g/cm³", "family": "covalent amorphous films", "design": {"base": "C", "second": "H", "second_percent": 29, "third": "Si", "third_percent": 31, "fourth": null, "fourth_percent": 0, "packing": 73}, "nominal_atomic_percent": {"C": 40.0, "H": 29.0, "Si": 31.0}, "method": "One cell of this glass, which learned potentials quenched from the melt and DFT then relaxed. One cell's values scatter about the glass's. Springs hindered gas molecules from forming while it was hot, and where there is Si they also hinder any O from bonding to C or H. The density is an input. So fast a quench leaves far more dangling bonds than a real film has, and the composition may really crystallise or unmix. VASP then calculated the cells in r²SCAN+rVV10 at one k-point, without spin. A cell counts as relaxed if no force is over 0.15 eV/Å. A learned potential proposes how the ions follow a strain or a field, and directions in which it slides are pinned. That can leave one cell's modulus a fifth too high. The moduli are Voigt's averages, an upper bound. Neighbours are counted within 0.4 Å of the sum of their covalent radii but not across four-membered rings, and their means are over the atoms other than hydrogen. The mean bond length averages each kind of bond's median, and leaves out bonds to hydrogen. The formation energy is from the elements' crystals and molecules, whose runs had their own cutoff and k-meshes, with no correction. The electrons' responses are plain r²SCAN's. The spectrum is of independent electrons on a finer mesh, with the empty bands raised by HSE06's shift. The index is at 633 nm, from ε∞ in a finite field, with that spectrum's dispersion. A defect's absorption can pull a cell's index below √ε∞.", "check_against_measurements": {"summary": "Against measurements on deposited films, at their measured densities, this method's mean error, and its root-mean-square error in a change, were: Young's modulus 15% high and 31% (9 cases, and 4 with no value); index 31% high and 76% (10 cases, and 7 with no value); dielectric constant κ 4% low and 23% (13 cases, and 1 with no value). Over amorphous materials of all sorts, they were 1% high and 2% for 50 bond lengths, and 1% high and 13% for 53 coordination numbers. The index did no better than predicting no change. No formation energy or thermal conductivity was compared.", "properties": {"Young's modulus": {"bar": "missed, with an error in a change of 31%, against a bar of 22% and 143% for predicting no change", "least_change_taken_as_resolved": "37%"}, "dielectric constant κ": {"bar": "missed, with an error in a change of 23%, against a bar of 15% and 40% for predicting no change", "least_change_taken_as_resolved": "27%"}, "mean bond length": {"bar": "missed, with an error in a change of 2.7% among films, against a bar of 2% and 22% for predicting no change", "least_change_taken_as_resolved": "4%"}, "mean coordination number": {"bar": "missed, with an error in a change of 13% (15% among films), against a bar of 10% and 69% for predicting no change", "least_change_taken_as_resolved": "17%"}}, "failed": {"refractive index": "an error in a change of 76%, against a bar of 3.5% and 18% for predicting no change"}}, "atoms_in_the_cell": {"C": 50, "H": 36, "Si": 38}, "density_g_per_cm3": 1.736, "youngs_modulus_gpa": 87.65, "mean_coordination": 3.864, "mean_bond_length_angstrom": 1.88, "formation_energy_ev_per_atom": 0.114, "pressure_gpa": -2.037, "bulk_modulus_gpa": 47.98, "shear_modulus_gpa": 36.658, "hse06_gap_between_levels_at_gamma_ev": 0.305, "failures": ["It gave no response to a field. Its gap in r²SCAN is under 0.25 eV, which is too narrow for a finite field."], "structure_from_the_learned_potential": {"cubic_cell_side_angstrom": 11.769, "positions_angstrom": {"C": [[2.648, 5.594, 7.011], [10.577, 2.515, 10.66], [11.273, 6.681, 6.537], [7.271, 6.575, 1.161], [8.569, 1.708, 2.459], [9.464, 10.203, 2.221], [10.925, 9.9, 7.062], [1.35, 4.908, 2.37], [10.098, 1.574, 2.251], [5.588, 9.142, 7.721], [10.34, 5.583, 3.489], [6.279, 10.984, 4.778], [11.724, 7.751, 1.975], [6.754, 7.743, 10.058], [4.999, 11.344, 4.919], [8.121, 11.237, 7.397], [7.609, 1.966, 5.739], [8.893, 5.894, 10.097], [0.959, 9.337, 10.207], [4.108, 6.617, 2.762], [8.552, 3.731, 0.426], [9.801, 8.385, 11.068], [0.257, 9.958, 3.668], [10.015, 8.297, 4.59], [4.343, 6.745, 9.34], [8.277, 2.833, 9.205], [11.046, 2.743, 1.884], [5.349, 7.808, 6.872], [11.621, 10.836, 0.579], [11.721, 3.818, 5.078], [11.707, 6.604, 9.378], [6.089, 4.86, 10.871], [4.926, 5.126, 0.11], [6.992, 5.398, 7.933], [2.38, 9.43, 1.401], [10.197, 4.178, 7.834], [1.293, 6.818, 4.555], [8.924, 2.664, 5.245], [7.253, 9.553, 0.566], [7.478, 6.594, 5.005], [9.444, 11.518, 4.965], [11.011, 5.554, 0.441], [2.294, 6.974, 0.189], [4.672, 8.175, 0.19], [10.697, 1.445, 7.396], [8.519, 7.22, 1.969], [2.137, 8.114, 7.597], [6.352, 4.109, 2.736], [4.126, 8.985, 10.909], [8.491, 8.064, 7.562]], "H": [[7.426, 2.375, 8.708], [11.255, 1.697, 10.915], [4.35, 4.206, 0.271], [4.979, 9.98, 7.377], [6.062, 3.828, 10.518], [7.336, 2.255, 6.755], [0.005, 1.277, 7.545], [8.677, 3.57, 4.684], [6.793, 10.047, 1.42], [3.019, 4.848, 6.319], [7.314, 10.265, 11.513], [7.71, 0.167, 8.126], [0.656, 11.456, 0.167], [6.947, 4.489, 3.57], [3.104, 4.732, 4.445], [6.606, 6.141, 4.529], [0.258, 2.326, 1.63], [5.541, 3.507, 3.162], [2.939, 10.355, 1.577], [6.389, 2.205, 0.919], [4.194, 10.838, 4.396], [6.515, 10.169, 4.098], [0.962, 3.522, 5.378], [4.574, 7.138, 3.61], [6.79, 2.305, 5.098], [1.886, 4.132, 1.804], [10.413, 10.786, 9.92], [11.189, 9.834, 8.121], [2.24, 9.18, 7.4], [0.106, 10.01, 6.528], [5.189, 8.108, 5.832], [4.701, 0.395, 5.566], [6.391, 4.622, 7.442], [2.338, 5.081, 7.928], [0.974, 10.555, 4.23], [8.178, 1.024, 11.338]], "Si": [[7.697, 0.051, 5.622], [10.124, 2.58, 8.836], [7.447, 9.557, 7.588], [8.535, 7.73, 9.65], [7.125, 6.873, 6.733], [1.007, 7.989, 9.087], [11.441, 5.712, 4.962], [10.13, 8.243, 6.469], [9.949, 11.51, 6.808], [10.312, 11.595, 1.589], [0.086, 8.089, 3.82], [11.086, 9.801, 10.824], [7.453, 2.914, 1.704], [10.509, 6.587, 10.76], [3.834, 6.479, 11.132], [5.646, 5.626, 1.825], [8.534, 4.653, 8.715], [2.286, 8.941, 11.32], [10.089, 10.066, 3.904], [11.483, 4.095, 3.166], [10.277, 6.523, 1.892], [0.576, 9.567, 1.855], [1.428, 6.898, 6.376], [3.722, 7.002, 7.661], [6.059, 6.051, 9.441], [10.414, 3.046, 6.269], [10.436, 3.756, 0.38], [8.888, 8.897, 1.114], [7.783, 5.292, 11.573], [8.807, 6.983, 3.903], [11.135, 5.695, 8.003], [6.489, 7.971, 0.125], [0.871, 6.267, 1.111], [9.345, 1.336, 3.996], [2.525, 5.759, 3.55], [8.686, 2.357, 10.931], [5.191, 8.513, 9.466], [3.41, 7.838, 1.51]]}}, "structure_relaxed_by_dft": {"cubic_cell_side_angstrom": 11.769, "positions_angstrom": {"C": [[2.599, 5.553, 7.043], [10.583, 2.521, 10.674], [11.256, 6.671, 6.559], [7.283, 6.575, 1.169], [8.55, 1.678, 2.473], [9.447, 10.226, 2.23], [10.925, 9.881, 7.073], [1.363, 4.906, 2.405], [10.13, 1.575, 2.244], [5.574, 9.11, 7.708], [10.324, 5.579, 3.516], [6.269, 10.998, 4.748], [11.742, 7.745, 2.0], [6.756, 7.721, 10.056], [5.101, 11.594, 4.486], [8.098, 11.198, 7.389], [7.61, 1.962, 5.737], [8.903, 5.872, 10.104], [0.971, 9.337, 10.203], [4.112, 6.626, 2.786], [8.568, 3.732, 0.459], [9.797, 8.371, 11.063], [0.249, 9.959, 3.682], [10.02, 8.28, 4.594], [4.352, 6.714, 9.343], [8.271, 2.82, 9.236], [11.071, 2.758, 1.894], [5.334, 7.757, 6.872], [11.602, 10.823, 0.586], [11.719, 3.817, 5.09], [11.727, 6.59, 9.396], [6.087, 4.847, 10.897], [4.937, 5.173, 0.128], [7.002, 5.37, 7.936], [2.367, 9.441, 1.418], [10.208, 4.162, 7.842], [1.3, 6.808, 4.582], [8.924, 2.659, 5.244], [7.261, 9.555, 0.555], [7.439, 6.665, 4.994], [9.448, 11.51, 4.975], [11.033, 5.556, 0.462], [2.295, 6.988, 0.218], [4.688, 8.201, 0.225], [10.685, 1.429, 7.403], [8.536, 7.223, 1.979], [2.167, 8.098, 7.617], [6.352, 4.113, 2.748], [4.1, 8.902, 10.909], [8.494, 8.033, 7.578]], "H": [[7.402, 2.364, 8.766], [11.298, 1.733, 10.929], [4.305, 4.284, 0.287], [4.951, 9.942, 7.36], [6.05, 3.81, 10.552], [7.351, 2.237, 6.764], [11.764, 1.258, 7.564], [8.685, 3.569, 4.679], [6.797, 10.062, 1.405], [2.924, 4.769, 6.366], [7.318, 10.242, 11.474], [7.635, 0.125, 8.101], [0.63, 11.45, 0.16], [6.925, 4.485, 3.609], [3.138, 4.745, 4.5], [6.563, 6.196, 4.532], [0.298, 2.357, 1.638], [5.529, 3.504, 3.155], [2.904, 10.385, 1.578], [6.373, 2.252, 0.896], [4.287, 11.075, 3.981], [6.404, 9.957, 4.437], [0.96, 3.514, 5.397], [4.574, 7.158, 3.637], [6.791, 2.311, 5.097], [1.885, 4.126, 1.825], [10.426, 10.776, 9.905], [11.183, 9.84, 8.139], [2.272, 9.168, 7.416], [0.106, 10.003, 6.53], [5.181, 8.051, 5.825], [4.91, 0.862, 4.754], [6.393, 4.593, 7.447], [2.295, 5.094, 7.995], [0.959, 10.597, 4.211], [8.194, 1.014, 11.382]], "Si": [[7.702, 0.041, 5.599], [10.113, 2.558, 8.849], [7.439, 9.514, 7.592], [8.543, 7.706, 9.663], [7.132, 6.847, 6.748], [1.002, 7.988, 9.082], [11.454, 5.714, 4.973], [10.129, 8.228, 6.475], [9.943, 11.493, 6.819], [10.274, 11.623, 1.563], [0.091, 8.092, 3.85], [11.081, 9.785, 10.831], [7.457, 2.9, 1.724], [10.52, 6.571, 10.78], [3.817, 6.488, 11.121], [5.666, 5.642, 1.852], [8.541, 4.628, 8.725], [2.244, 8.896, 11.354], [10.076, 10.063, 3.914], [11.48, 4.093, 3.178], [10.286, 6.531, 1.905], [0.552, 9.571, 1.865], [1.407, 6.89, 6.409], [3.715, 6.951, 7.661], [6.083, 6.018, 9.45], [10.406, 3.044, 6.274], [10.452, 3.758, 0.398], [8.9, 8.909, 1.125], [7.793, 5.268, 11.595], [8.825, 6.951, 3.913], [11.121, 5.684, 8.029], [6.512, 7.962, 0.124], [0.877, 6.26, 1.153], [9.391, 1.336, 3.976], [2.544, 5.752, 3.584], [8.695, 2.355, 10.97], [5.187, 8.458, 9.454], [3.404, 7.852, 1.547]]}}, "run_times": ["melt and quenches on learned NEPs in LAMMPS, and an anneal on PET-MAD-S 1.6, 6 runs (123 to 125 atoms): 6,672 to 6,841 s each on 4 vCPUs (AMD EPYC).", "r²SCAN+rVV10 relaxation in VASP, 6 runs (123 to 125 atoms): 495 to 2,751 s each on 16 vCPUs (AMD EPYC, Intel Xeon).", "r²SCAN response to a field in VASP, 2 runs (123 to 125 atoms): 1,562 to 3,911 s each on 16 vCPUs (AMD EPYC).", "r²SCAN response to a field in VASP (again, by damped steps, as the Born charges had missed their sum rule), with no result: 8,388 s on 16 vCPUs (AMD EPYC).", "r²SCAN+rVV10 elastic constants in VASP, 6 runs (123 to 125 atoms): 1,170 to 3,587 s each on 16 vCPUs (AMD EPYC, Intel Xeon).", "HSE06 levels in VASP, 4 runs (123 to 125 atoms): 92 to 792 s each on 16 vCPUs (AMD EPYC).", "r²SCAN optical spectrum in VASP, 4 runs (123 to 125 atoms): 449 to 605 s each on 16 vCPUs (AMD EPYC, Intel Xeon).", "r²SCAN response to a field in VASP (again, by damped steps, as the Born charges had missed their sum rule) (123 atoms): 4,349 s on 16 vCPUs (AMD EPYC).", "r²SCAN+rVV10 force constants in VASP (123 atoms): 788 s on 16 vCPUs (AMD EPYC).", "r²SCAN response to a field in VASP, with no result, 2 runs: 75 to 135 s each on 16 vCPUs (AMD EPYC, Intel Xeon)."]}